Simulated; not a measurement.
{"formula": "K2PrCl5", "space_group": "Pnma", "property": "refractive index and optical absorption", "method": {"name": "r²SCAN+rVV10 by independent particles, moved to HSE06's gap, without excitons, local fields, phonons or spin–orbit coupling", "program": "our DFT code"}, "notes": ["The 4f electrons of Pr are held in the core, so every transition from or to them is missing, and the real crystal can absorb light below these onsets.", "The onsets rest on HSE06's gap, which is too narrow in such halides, and leave out excitons, which lower a real edge and so take back part of that error. In our tests on five, that gap lay from 1.5 eV under the measured edge of absorption to 0.3 above it.", "Coordinates of k are in the reciprocal axes of the conventional cell.", "The remaining notes are on the crystal's structure and ground state.", "Pr is calculated as trivalent, with its 4f electrons held in the core, so their moment and levels are left out. Its PAW file is pslibrary's, regenerated with an added f projector that was set by agreement with VASP.", "The gap in r²SCAN+rVV10 is usually too narrow, but the 4f levels that are left out, above all Pr's and Tb's, can really lie inside a wide gap, and make the real one narrower still."], "values": {"refractive_index_at_long_wavelengths": 1.73, "electronic_permittivity": 2.99, "refractive_index_at_589_nm": 1.76, "refractive_index_at_589_nm_by_polarisation": {"along a": 1.75, "along b": 1.76, "along c": 1.76}, "birefringence_at_long_wavelengths": 0.012, "birefringence_at_589_nm": 0.013, "abbe_number": 42, "onset_of_direct_absorption_at_1_per_μm_eV": 6.25, "onset_above_band_gap_eV": 0.19, "onset_of_direct_absorption_at_10_per_μm_eV": 6.34, "direct_absorption_at_589_nm_per_μm": 0, "efficiency_of_an_ideal_solar_cell_0.5_μm_thick_by_direct_absorption_percent": 0.0}, "structure": {"cell": {"a": 12.538, "b": 8.75, "c": 7.908}, "sites": [["K", "8d", 0.1718, 0.0058, 0.0524], ["Pr", "4c", 0.0075, 0.25, 0.5799], ["Cl", "4c", 0.0057, 0.25, 0.9344], ["Cl", "4c", 0.184, 0.25, 0.3664], ["Cl", "4c", 0.2898, 0.25, 0.8319], ["Cl", "8d", 0.0796, 0.545, 0.6692]], "relaxed_in": "r²SCAN+rVV10", "starting_structure": "a calculated one from the Materials Project"}, "ground_state": {"method": "r²SCAN+rVV10", "program": "our DFT code", "energy_above_hull_meV_per_atom": 0, "magnetic_order_without_4f_moments": "none"}, "notes_on_the_results": {"notes": ["Every transition is moved up by 0.89 eV, which makes the least direct gap 6.09 eV, as in HSE06. The band gap in HSE06 is 6.07 eV, and without phonons nothing is absorbed between the two.", "The transition across r²SCAN+rVV10's least direct gap, at a point near k = (0, 0, 0.42), is weak: its Kane energy 2|p|²/m is 0.03 eV, as a mean over polarisations (0.07 along a, 0.00 along b and 0.03 along c). Several states lie at each end, and the Kane energy is summed over those at one end. The first transition at that point whose mean Kane energy is 1 eV or more lies 0.42 eV higher.", "The polarisations' onsets lie close together: their spread, from where one reaches 1 per μm to where all do, is 0.03 eV.", "Up to 13 eV, the mean ε₂, smoothed, has peaks of 2.6 at 7.0 eV, 4.3 at 8.2 eV and 3.3 at 9.8 eV."], "on_the_method": {"known_error": "We have no test with 4f electrons held in the core, and in our tests on 54 other crystals with direct gaps over 1.2 eV, it missed the refractive index measured below the gap by 3% on average."}}, "run_times": {"this_property": ["Our DFT code, HSE06 single point with band energies (32 atoms, 8 k-points, bands at 5 k-points): 3.8 min on 32 vCPUs (AMD EPYC).", "Our DFT code, r²SCAN+rVV10 single point with independent-particle optics, 2 runs (32 atoms, 24 k-points): 36 s (1 k-point for the optics, 106 empty bands) and 11 min (175 empty bands) on 16 vCPUs (AMD EPYC).", "Together these used 5.2 vCPU-hours."]}}